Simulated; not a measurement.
{"formula": "Cs2CdCl4", "space_group": "I4/mmm", "property": "effective masses", "method": {"name": "r²SCAN+rVV10 without spin–orbit coupling or phonons, as the bare bands' conductivity masses, averaged over each edge's carriers at 300 K", "program": "The DFT code and BoltzTraP2 26.3.1", "known_error": "In our tests against HSE06 with spin–orbit coupling, r²SCAN's mean masses were 8% off for the electrons of 12 semiconductors and 13% off for the holes of nine, which were mostly too light."}, "notes": ["A carrier's mass is the harmonic mean over directions.", "The distance to the next band is the least at one k-point, among the states within 0.1 eV of the edge.", "Coordinates of k are in the reciprocal axes of the conventional cell.", "The remaining notes are on the crystal's structure and ground state.", "The gap of a halide in r²SCAN+rVV10 is typically 25 to 35% too narrow, by our tests."], "caution": "The crystal's structure or ground state is in some doubt; see the notes after the results.", "structure": {"cell": {"a": 5.232, "c": 16.853}, "sites": [["Cs", "4e", 0, 0, 0.358], ["Cd", "2a", 0, 0, 0], ["Cl", "4c", 0, 0.5, 0], ["Cl", "4e", 0, 0, 0.1545]], "relaxed_in": "r²SCAN+rVV10", "starting_structure": "a measured one from the Crystallography Open Database"}, "values": {"electron_mass_mₑ": 0.52, "electron_masses_by_direction_mₑ": {"in the ab plane": 0.43, "along c": 0.92}, "electron_density_of_states_mass_mₑ": 0.53, "effective_density_of_conduction_states_at_300_K_per_cm3": 9.7e+18, "conduction_bottom_at": "Γ", "distance_to_the_next_conduction_band_eV": 2.08, "hole_mass_mₑ": 1.5, "hole_masses_by_direction_mₑ": {"in the ab plane": 1.0, "along c": 31}, "hole_density_of_states_mass_mₑ": 3.2, "effective_density_of_valence_states_at_300_K_per_cm3": 1.4e+20, "valence_top_at": "zone-boundary point k = (0.5, 0.5, 0.5)", "distance_to_the_next_valence_band_eV": 0.01}, "ground_state": {"method": "r²SCAN+rVV10", "program": "dft", "energy_above_hull_meV_per_atom": 0, "magnetic_order": "none"}, "notes_on_the_results": {"notes": ["The remaining notes are on the crystal's structure and ground state.", "Learned potentials relaxed some other structures of this formula and put them higher, and DFT didn't calculate them, so one may still be lower."]}, "run_times": {"this_property": ["r²SCAN+rVV10 single point with band energies, 3 runs (7 atoms, 36 k-points): from 6 s (bands at 1 k-point) to 11 s (bands at 70 k-points) on 4 vCPUs (AMD EPYC), summing to 25 s.", "r²SCAN+rVV10 single point with band energies, 4 runs (7 atoms, 36 k-points): from 6 s (bands at 181 k-points) to 8 s (bands at 320 k-points) on 16 vCPUs (AMD EPYC), summing to 29 s.", "BoltzTraP2, band interpolation and Boltzmann transport (7 atoms, 6 bands, 495 irreducible k-points): 13 s on 4 vCPUs (Intel Xeon).", "Together these used 10 vCPU-minutes."]}}